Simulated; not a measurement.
{"formula": "CuPdSe4", "space_group": "C2/m", "property": "relaxed structure and formation energy", "method": {"name": "r²SCAN", "program": "dft", "known_error": "On compounds other than oxides and halides in our tests, it missed measured formation enthalpies by 0.06 eV per atom and volumes by 1.6% on average. Its competing phases and elements may have used any of our builds. Put on one zero, their energies agreed within 0.13 meV per atom in nine of ten, but about one magnetic run in fifty ended in another state."}, "notes": ["A learned potential took the relaxation's first steps, and DFT finished it. No distortion of lower symmetry was looked for, except any that an order of spins or orbitals brings, so the crystal may be unstable against one.", "The hull is built from a list of measured and predicted phases of these elements, in the same method. Most of those were relaxed by a learned potential and then loosely by DFT, which in a few left the potential's cell as it was.", "In our tests the cohesive energies of 22 transition metals missed by 0.4 eV per atom on average, and a compound carries its elements' errors in proportion.", "The states at the Fermi level are averaged over about 0.1 eV.", "A label such as Se1 counts that element's sites, in the structure's order.", "The formation energy is relative to fcc Cu, fcc Pd (ferromagnetic in r²SCAN, unlike the real metal; the moments lower that metal by about 10 meV per Pd atom) and trigonal Se."], "values": {"formation_energy_eV_per_atom": -0.162, "energy_above_hull_meV_per_atom": 68, "cohesive_energy_eV_per_atom": 3.18, "band_gap_eV": 0.0, "states_at_fermi_level_per_eV_per_atom": 0.37, "unenhanced_sommerfeld_coefficient_mJ_per_K2_per_mol_of_atoms": 0.88, "density_g_per_cm3": 6.89, "volume_Å3_per_atom": 19.53, "magnetic_order": "none", "dimensions_of_bonding": 3, "is_polar": false, "nearest_neighbours_Å": {"Cu–Se": 2.38, "Pd–Se": 2.51}, "neighbours": {"Cu": "6 Se (2 at 2.38 and 4 at 2.61 Å) [CuSe₆ octahedron, angles 84 to 96°]", "Pd": "6 Se (2 at 2.51 and 4 at 2.52 Å) [PdSe₆ octahedron, angles 83 to 97°]", "Se1": "1 Cu at 2.38 Å and 2 Pd at 2.52 Å", "Se2": "1 Pd at 2.51 Å, 2 Cu at 2.61 Å and 2 Se at 2.85 Å"}, "shortest_distances_of_other_pairs_Å": {"Cu–Cu": 3.73, "Pd–Pd": 3.73, "Cu–Pd": 3.74}, "lowest_mixture_of_other_formulas": [{"formula": "PdSe2", "space_group": "Pbca", "share_of_atoms": 0.5, "formation_energy_eV_per_atom": -0.325, "structure_is_from": "the Materials Project"}, {"formula": "CuSe", "space_group": "P-3m1", "share_of_atoms": 0.333, "formation_energy_eV_per_atom": -0.203, "structure_is_from": "our own calculations"}, {"formula": "Se", "share_of_atoms": 0.167}], "energy_above_that_mixture_meV_per_atom": 68}, "structure": {"cell": {"a": 11.442, "b": 3.726, "c": 6.491, "beta": 122.15}, "sites": [["Cu", "2a", 0, 0, 0], ["Pd", "2d", 0, 0.5, 0.5], ["Se", "4i", 0.1251, 0, 0.4328], ["Se", "4i", 0.355, 0, 0.0436]], "relaxed_in": "r²SCAN", "before_relaxation": {"source": "a calculated one from the Alexandria database", "space_group": "C2/m", "cell": {"a": 11.521, "b": 3.742, "c": 6.602, "beta": 123.06}, "sites": [["Cu", "2a", 0, 0, 0], ["Pd", "2d", 0, 0.5, 0.5], ["Se", "4i", 0.1267, 0, 0.4331], ["Se", "4i", 0.3529, 0, 0.0439]]}}, "notes_on_the_results": {"notes": ["Through its 6 Se, Cu shares edges with 2 Cu and 4 Pd. Through its 6 Se, Pd shares edges with 4 Cu and 2 Pd.", "Another structure of this formula, one from Alexandria in space group P2/c, lies 18 meV per atom below the crystal. That structure has a formation energy of −0.180 eV per atom and 20.5 Å³ per atom, and is listed with 12 atoms in its primitive cell. On its own mesh of k-points, that structure's gap is zero in r²SCAN.", "No lower state came from starting with parallel spins."]}, "run_times": {"relaxation_and_ground_state": ["The learned potential PET-MAD, first guess at the structure, which DFT may not use (6 atoms): 15 s on 4 vCPUs (AMD EPYC).", "r²SCAN single point, 5 runs (6 atoms): from 8 s (288 k-points, spin-polarised, light settings) to 24 s (864 k-points) on 4 vCPUs (AMD EPYC), summing to 70 s.", "r²SCAN relaxation (6 atoms, 320 k-points, 5 steps): 12 s on 16 vCPUs (AMD EPYC).", "r²SCAN single point with band energies (6 atoms, 384 k-points, bands at 502 k-points): 12 s on 16 vCPUs (AMD EPYC).", "Together these used 12 vCPU-minutes."]}}